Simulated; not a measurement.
{"series": "Aluminides of one structure (D513) with 60% Al", "what_changes": "the metal", "about": "These values are gathered from the members' own records, and the series may have further members that aren't given here. A pair of members is compared in the methods that have both. The methods disagree on it if two put it in opposite orders, each by more than any stated margin, and it's otherwise too close to tell if one is within that margin. Signs are counted likewise. A percentage is null where the mean size is within the margin. Agreement between methods doesn't show that they're right.", "quantities": [{"quantity": "the mean ρλ at 295 K, in 1e-16 Ω m²", "methods_and_checks": ["Plane-wave PAW DFT in our DFT code, on perfect crystals, each at its functional's own 0 K lattice."], "members": [{"member": "Cu (fcc), as the reference", "r²SCAN": 6.57, "PBEsol": 6.52, "RPBE": 6.92, "r²SCAN with spin–orbit coupling": 6.58, "LAK": 6.59, "TASK": 6.57, "HSE06": 6.58, "r²SCAN in VASP": 6.57}, {"member": "Cu2Al3 (D513)", "r²SCAN": 13.9, "PBEsol": 13.2, "RPBE": 12.6, "r²SCAN with spin–orbit coupling": 14.0, "LAK": 14.0, "TASK": 14.4, "HSE06": 13.7}, {"member": "Ni2Al3 (D513)", "note": "In HSE06 the program warned of a possible lower state, with a gap or unpaired spins, though true metals can get that warning too. A search of the primitive cell found none.", "r²SCAN": 14.3, "PBEsol": 13.5, "RPBE": 14.0, "r²SCAN with spin–orbit coupling": 14.3, "LAK": 14.7, "TASK": 14.7, "HSE06": 13.5}, {"member": "Pd2Al3 (D513)", "note": "In HSE06 the program warned of a possible lower state, with a gap or unpaired spins, though true metals can get that warning too. A search of the primitive cell found none.", "r²SCAN": 14.6, "PBEsol": 14.1, "RPBE": 14.3, "r²SCAN with spin–orbit coupling": 14.7, "LAK": 14.9, "TASK": 15.0, "HSE06": 14.4}], "agreement": {"margin": 0.05, "PBEsol against r²SCAN": {"on_each_member's_sign": {"agree": 4, "disagree": 0}, "on_each_pair's_order": {"agree": 6, "disagree": 0}, "mean_difference": -0.513, "mean_absolute_difference_as_percent_of_the_mean_size": 4.2, "mean_absolute_difference_in_changes_between_members_as_percent_of_their_mean_size": 10.0}, "RPBE against r²SCAN": {"on_each_member's_sign": {"agree": 4, "disagree": 0}, "on_each_pair's_order": {"agree": 6, "disagree": 0}, "mean_difference": -0.388, "mean_absolute_difference_as_percent_of_the_mean_size": 4.6, "mean_absolute_difference_in_changes_between_members_as_percent_of_their_mean_size": 20.2}, "r²SCAN with spin–orbit coupling against r²SCAN": {"on_each_member's_sign": {"agree": 4, "disagree": 0}, "on_each_pair's_order": {"agree": 6, "disagree": 0}, "mean_difference": 0.0525, "mean_absolute_difference_as_percent_of_the_mean_size": 0.4, "mean_absolute_difference_in_changes_between_members_as_percent_of_their_mean_size": 1.6}, "LAK against r²SCAN": {"on_each_member's_sign": {"agree": 4, "disagree": 0}, "on_each_pair's_order": {"agree": 6, "disagree": 0}, "mean_difference": 0.205, "mean_absolute_difference_as_percent_of_the_mean_size": 1.7, "mean_absolute_difference_in_changes_between_members_as_percent_of_their_mean_size": 5.5}, "TASK against r²SCAN": {"on_each_member's_sign": {"agree": 4, "disagree": 0}, "on_each_pair's_order": {"agree": 6, "disagree": 0}, "mean_difference": 0.325, "mean_absolute_difference_as_percent_of_the_mean_size": 2.6, "mean_absolute_difference_in_changes_between_members_as_percent_of_their_mean_size": 6.1}, "HSE06 against r²SCAN": {"on_each_member's_sign": {"agree": 4, "disagree": 0}, "on_each_pair's_order": {"agree": 5, "disagree": 1}, "mean_difference": -0.298, "mean_absolute_difference_as_percent_of_the_mean_size": 2.5, "mean_absolute_difference_in_changes_between_members_as_percent_of_their_mean_size": 9.9}}}, {"quantity": "the bulk's mean phonon-limited resistivity at 295 K, in µΩ cm", "methods_and_checks": [{"for": ["Cu (fcc), as the reference"], "about": "Plane-wave PAW DFT in our DFT code, on perfect crystals, each at its functional's own 0 K lattice. The linearised Boltzmann equation was solved with harmonic phonons and their couplings from density-functional perturbation theory. It leaves out thermal expansion, anharmonicity, defects, and scattering by other electrons or by spins. A mean resistivity is that of the mean conductivity. A mean free path is the Fermi surface's ρλ over the resistivity, unless it's weighted by the current. This method passed its lab check on elemental metals. At room temperature the main method differed from the measured phonon-limited resistivities of 7 nonmagnetic cubic metals by 8% on average (6 too low), and gave no value for one hexagonal one. In the one magnet, whose scattering by spins it leaves out, it was 55% too low. It differed from less certain values for Ru by 13% on average (all too low)."}, {"for": ["Cu2Al3 (D513)", "Ni2Al3 (D513)", "Pd2Al3 (D513)"], "about": "Plane-wave PAW DFT in our DFT code, on perfect crystals, each at its functional's own 0 K lattice. The linearised Boltzmann equation was solved with harmonic phonons and their couplings from density-functional perturbation theory. It leaves out thermal expansion, anharmonicity, defects, and scattering by other electrons or by spins. A mean resistivity is that of the mean conductivity. A mean free path is the Fermi surface's ρλ over the resistivity, unless it's weighted by the current. This method missed its lab check. At room temperature the main method differed from the measured phonon-limited resistivities of 10 compounds by a factor of 1.6 on average (7 too low). Studies of one compound can differ by 70%. It differed from 16 less certain values, most of which include defects' resistance, by a factor of 1.9 on average (15 too low)."}], "members": [{"member": "Cu (fcc), as the reference", "r²SCAN": 1.66, "PBEsol": 1.62, "RPBE": 1.87}, {"member": "Cu2Al3 (D513)", "r²SCAN": 6.52, "PBEsol": 7.24, "RPBE": 8.67}, {"member": "Ni2Al3 (D513)", "r²SCAN": 4.89, "PBEsol": 5.09, "RPBE": 5.71}, {"member": "Pd2Al3 (D513)", "r²SCAN": 6.13, "PBEsol": 6.2, "RPBE": 7.12, "r²SCAN with spin–orbit coupling": 6.27}], "agreement": {"margin": 0.05, "PBEsol against r²SCAN": {"on_each_member's_sign": {"agree": 4, "disagree": 0}, "on_each_pair's_order": {"agree": 6, "disagree": 0}, "mean_difference": 0.238, "mean_absolute_difference_as_percent_of_the_mean_size": 5.4, "mean_absolute_difference_in_changes_between_members_as_percent_of_their_mean_size": 15.2}, "RPBE against r²SCAN": {"on_each_member's_sign": {"agree": 4, "disagree": 0}, "on_each_pair's_order": {"agree": 6, "disagree": 0}, "mean_difference": 1.04, "mean_absolute_difference_as_percent_of_the_mean_size": 21.7, "mean_absolute_difference_in_changes_between_members_as_percent_of_their_mean_size": 37.9}}}, {"quantity": "the mean resistivity of a 10 nm square line with diffuse walls at 295 K, in µΩ cm", "methods_and_checks": ["Plane-wave PAW DFT in our DFT code, on perfect crystals, each at its functional's own 0 K lattice. Each film or square line is a flawless single crystal at 295 K, with the bulk's bands, and with walls that are assumed to scatter every electron diffusely. Grain boundaries, liners, surface states and confinement are left out, so the narrowest widths only show that model's limit. It's solved in the relaxation-time approximation, in which each state takes the transport time of the nearest patch of the Fermi surface in the bulk's full Boltzmann solution for scattering by phonons. A mean is over 192 evenly spread orientations, as for long grains in series. This model passed its lab check on elemental metals' films. With diffuse faces the main method differed from 16 measured rises in resistivity of thin single-crystal films, of 6 elemental metals and nearly all from one laboratory, by 39% on average (12 too low), where our limit for passing is 50%, and gave about half of the one magnet's. It differed from 12 less certain values by a factor of 1.5 on average. An earlier study of this model missed a stricter limit on more films. Lines are unchecked. No compound has a firm check."], "members": [{"member": "Cu (fcc), as the reference", "r²SCAN": 8.12, "PBEsol": 8.03, "RPBE": 8.68}, {"member": "Cu2Al3 (D513)", "r²SCAN": 20.5, "PBEsol": 20.6, "RPBE": 21.4}, {"member": "Ni2Al3 (D513)", "r²SCAN": 20.5, "PBEsol": 19.6, "RPBE": 20.8}, {"member": "Pd2Al3 (D513)", "r²SCAN": 21.7, "PBEsol": 21.1, "RPBE": 22.2, "r²SCAN with spin–orbit coupling": 22.0}], "agreement": {"margin": 0.2, "PBEsol against r²SCAN": {"on_each_member's_sign": {"agree": 4, "disagree": 0}, "on_each_pair's_order": {"agree": 5, "disagree": 0, "too_close_to_tell": 1}, "mean_difference": -0.372, "mean_absolute_difference_as_percent_of_the_mean_size": 2.4, "mean_absolute_difference_in_changes_between_members_as_percent_of_their_mean_size": 8.6}, "RPBE against r²SCAN": {"on_each_member's_sign": {"agree": 4, "disagree": 0}, "on_each_pair's_order": {"agree": 5, "disagree": 0, "too_close_to_tell": 1}, "mean_difference": 0.565, "mean_absolute_difference_as_percent_of_the_mean_size": 3.2, "mean_absolute_difference_in_changes_between_members_as_percent_of_their_mean_size": 4.6}}}]}